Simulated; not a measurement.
{"formula": "BaClF", "space_group": "P4/nmm", "property": "relaxed structure and ground state", "method": {"name": "AM05", "program": "VASP 6.6.1", "in_general": "The crystal is relaxed with density functional theory in VASP, a plane-wave PAW code, using AM05, a GGA functional, with spin. DFT starts from a learned potential's guess (PET-MAD or PET-OMat) where that lies near the starting structure, and from the starting structure too where the guess goes far. A few collinear magnetic orders are tried wherever a moment survives, and the relaxation keeps the starting symmetry unless such an order lowers it. All this is at 0 K, for perfectly ordered crystals, without zero-point energy, spin–orbit coupling, a Hubbard U or long-range dispersion forces. VASP gives the energies, forces and stresses, and our own optimiser moves the atoms and the cell, with the stress corrected for the finite cutoff."}, "values": {"volume_Å3_per_atom": 23.14, "density_g_per_cm3": 4.59, "band_gap_eV": 5.39, "least_direct_gap_eV": 5.39, "magnetic_order": "none"}, "structure": {"origin_choice": 2, "cell": {"a": 4.382, "c": 7.231}, "sites": [["Ba", "2c", 0.25, 0.25, 0.2042], ["Cl", "2c", 0.25, 0.25, 0.6475], ["F", "2a", 0.75, 0.25, 0]], "relaxed_in": "AM05", "starting_structure": "a measured one from the Crystallography Open Database", "before_relaxation": {"space_group": "P4/nmm", "origin_choice": 2, "cell": {"a": 4.394, "c": 7.225}, "sites": [["Ba", "2c", 0.25, 0.25, 0.2049], ["Cl", "2c", 0.25, 0.25, 0.6472], ["F", "2a", 0.75, 0.25, 0]]}}, "measured": ["Measured at an unlisted temperature: a = 4.394 Å and c = 7.225 Å (Sauvage, Acta Crystallographica B, 1974; COD 9013891). The relaxed volume is 0.5% smaller. In the measured cell, the relaxed fractional coordinates put every atom within 0.01 Å of its measured place."], "notes_on_the_results": {"notes": ["Relaxed BaClF: space group P4/nmm, 6 atoms in the primitive cell, 23.14 Å³ per atom, 4.59 g/cm³", "Neighbours: Ba has 4 F at 2.64 Å and 5 Cl (1 at 3.21 and 4 at 3.28 Å) [1 more Cl at 4.03 Å]. Cl has 5 Ba (1 at 3.21 and 4 at 3.28 Å). F has 4 Ba at 2.64 Å.", "Elemental Cl couldn't be calculated in AM05, so there is no formation energy.", "Elemental F couldn't be calculated in AM05, so there is no formation energy.", "Magnetism: no moments survive from a start with parallel spins.", "Band gap (AM05): 5.39 eV, direct, at Γ."]}, "run_times": {"this_calculation": ["VASP, AM05 single point, 2 runs (6 atoms): 31 s (150 k-points) and 33 s (36 k-points, spin-polarised, light settings) on 16 vCPUs (AMD EPYC).", "The learned potential PET-OMat, finite-difference Hessian to precondition DFT's relaxation (6 atoms): 16 s on 4 vCPUs (AMD EPYC).", "VASP, AM05 relaxation (6 atoms, 36 k-points, 3 steps): 47 s on 16 vCPUs (AMD EPYC).", "VASP, AM05 single point with band energies (6 atoms, 64 k-points, bands at 66 k-points): 36 s on 16 vCPUs (AMD EPYC).", "Together these used 40 vCPU-minutes."]}}